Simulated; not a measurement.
{"formula": "Hf2RhIrAs2", "space_group": "Pm", "property": "point defect", "of": {"defect": "Ir vacancy", "site": ["Ir", "1b", 0.6882, 0.5, 0.5628]}, "method": {"name": "r²SCAN supercell at one k-point, searched from several starting structures in PBEsol, corrected for its size, and set against HSE06's band edges", "program": "VASP 6.6.1, with our DFT code for the band edges and the permittivity, and pydefect 0.10.1 for the correction"}, "notes": ["This method can miss carriers that trap themselves on low-spin Co in its oxides, so it may miss one on Ir and Rh here, and a shallow level may in truth be deep.", "The remaining notes are on the crystal's structure and ground state.", "The ground state's band edges weren't searched for again with spin–orbit coupling, so its gap with that may be too wide. The ground state's two gaps alone don't show whether spin–orbit coupling has inverted the bands."], "caution": "The crystal's structure or ground state is in some doubt; see the notes after the results.", "values": {"host_band_gap_eV": 0.56, "stable_charges": [1, 0], "transition_levels": [{"charges": "+1/0", "above_valence_band_eV": 0.56, "below_conduction_band_eV": 0.0, "kind": "shallow donor"}], "formation_energy_with_fermi_level_at_valence_band_top_eV": {"+1": 0.68, "0": 1.24}, "formation_energy_with_fermi_level_in_mid_gap_eV": 0.96, "growth_for_these_energies": {"favours_the_defect": "most", "chemical_potentials_from_elements_at_0_K_eV": {"Ir": -0.7}, "in_equilibrium_with": ["solid HfIrAs (structure by analogy)", "solid HfAs from the Materials Project"]}, "opposite_growth": {"chemical_potentials_from_elements_at_0_K_eV": {"Ir": -0.49}, "in_equilibrium_with": ["solid HfIrAs (structure by analogy)", "solid IrAs₂ from the Materials Project", "solid HfIr₃ from the Materials Project"], "adds_to_formation_energy_eV": 0.21}}, "structure": {"cell": {"a": 7.436, "b": 4.293, "c": 14.236, "beta": 100.03}, "sites": [["Hf", "1a", 0, 0, 0], ["Hf", "1a", 0.2478, 0, 0.7499], ["Hf", "1a", 0.4981, 0, 0.5008], ["Hf", "1a", 0.7495, 0, 0.2484], ["Hf", "1b", 0.0023, 0.5, 0.5011], ["Hf", "1b", 0.2491, 0.5, 0.2484], ["Hf", "1b", 0.5, 0.5, 0.0011], ["Hf", "1b", 0.7522, 0.5, 0.7512], ["Rh", "1a", 0.1869, 0, 0.5631], ["Rh", "1a", 0.6876, 0, 0.0611], ["Rh", "1a", 0.9374, 0, 0.8135], ["Rh", "1b", 0.1862, 0.5, 0.0614], ["Ir", "1a", 0.4377, 0, 0.3128], ["Ir", "1b", 0.438, 0.5, 0.8132], ["Ir", "1b", 0.6882, 0.5, 0.5628], ["Ir", "1b", 0.9372, 0.5, 0.3131], ["As", "1a", 0.125, 0, 0.3754], ["As", "1a", 0.3744, 0, 0.124], ["As", "1a", 0.6254, 0, 0.8753], ["As", "1a", 0.8756, 0, 0.6258], ["As", "1b", 0.1244, 0.5, 0.8752], ["As", "1b", 0.3746, 0.5, 0.6255], ["As", "1b", 0.6249, 0.5, 0.3752], ["As", "1b", 0.8745, 0.5, 0.1241]], "relaxed_in": "r²SCAN", "starting_structure": "a calculated one from the Open Quantum Materials Database"}, "ground_state": {"method": "r²SCAN", "program": "our DFT code", "energy_above_hull_meV_per_atom": 0, "magnetic_order": "none"}, "notes_on_the_results": {"notes": ["Charges from +3 to −1 were calculated, in a supercell of 96 atoms whose images lie 11.4 Å apart. There, at one mean-value k-point, away from Γ, VASP relaxed twelve defect structures with PBEsol, and then, with r²SCAN, the best at each charge that the defect held. A relaxation stops, often at its first step in the second functional, once it is predicted to gain under 4 meV more in the first or 8 meV in the second, and that gain is counted. One that runs out of steps may have up to 50 meV left. The size correction (after Kumagai and Oba) uses a static permittivity of 20, from our DFT code's perturbation theory with r²SCAN. That functional gives this crystal a direct gap of only 0.24 eV, so the permittivity is a rough one, from a coarse k-mesh that avoids the points of high symmetry. Of three sites it is on the one that is lowest at a charge of +1, by 0.06 and 0.07 eV in PBEsol. Its other charges were started only there, and on another site its levels may differ. Of the four sites that Ir has, only three were calculated.", "Aligned by the mean electrostatic potential, HSE06's valence-band top lies 0.16 eV below r²SCAN's, and its conduction-band bottom 0.18 eV above r²SCAN's, whose gap is 0.22 eV with the supercell's settings. These values leave out spin–orbit coupling, which narrows the ground state's gap by 0.08 eV. Unless it is said below, a deep level stays put while those edges move, so its depth changes by that edge's shift.", "The level (+1/0) is shallow: no deeper state of its electron was found by a search that began in PBEsol, and a hydrogen-like model with a calculated band mass of 0.12 free-electron masses binds it by under 0.01 eV.", "At a charge of +1, its 4 nearest Hf (at first 2.64 Å away) move about 0.2 Å inwards, and its 4 nearest As (at first 2.63 Å away) move by under 0.05 Å on average.", "The remaining notes are on the crystal's structure and ground state.", "In r²SCAN, a gap as narrow as this crystal's is often half the real one, or less."], "on_the_method": {"known_error": "This sort of defect wasn't checked systematically, but donors' levels deeper than 0.1 eV were 0.4 eV from measured ones on average, and anion vacancies' 0.6 eV; formation energies were 0.5 eV off for Schottky and Frenkel pairs, nearly all in halides, and a like calculation of neutral oxygen vacancies was 0.8 eV off."}}, "run_times": {"this_property": ["Our DFT code, r²SCAN single point (24 atoms, 24 k-points): 35 s on 4 vCPUs (AMD EPYC).", "Our DFT code, HSE06 single point with band energies, 2 runs (24 atoms, 40 k-points): 13 min (bands at 5 k-points) and 13 min (bands at 2 k-points) on 32 vCPUs (AMD EPYC).", "Our DFT code, r²SCAN single point with band energies (24 atoms, 40 k-points, bands at 4 k-points): 55 s on 4 vCPUs (AMD EPYC).", "Our DFT code, r²SCAN DFPT permittivity and Born charges with their ground state (24 atoms, 18 k-points): 15 min on 16 vCPUs (AMD EPYC).", "Our DFT code, r²SCAN DFPT Γ-point phonons with their ground state (24 atoms, 18 k-points): 3.0 h on 16 vCPUs (AMD EPYC).", "pydefect, finite-size charge corrections, 11 runs: 2 to 3 s each on 4 vCPUs (AMD EPYC), summing to 31 s.", "Its runs, timed or not, include those on the perfect crystal, and any on an element, but not those behind its hull of competing phases."]}}